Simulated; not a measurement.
{"formula": "LiBa2AuBi2", "space_group": "P-6m2", "property": "band gap", "method": {"name": "HSE06, without phonons or spin–orbit coupling, but for the values that name the coupling", "program": "dft", "known_error": "In our tests HSE06 closed several narrow gaps, of up to 0.3 eV, and an optical one of 0.75 eV. A zero can also be false where the real crystal has a lower symmetry."}, "notes": ["The change that spin–orbit coupling makes to the gap is from HSE06 made self-consistent with it.", "A gap that the coupling opens usually lies between inverted bands.", "The remaining notes are on the crystal's structure and ground state.", "The ground state's two gaps alone don't show whether spin–orbit coupling has inverted the bands."], "values": {"band_gap_eV": 0.0, "band_gap_with_spin_orbit_eV": 0.11}, "structure": {"cell": {"a": 4.932, "c": 9.264}, "sites": [["Li", "1a", 0, 0, 0], ["Ba", "2h", "1/3", "2/3", 0.2523], ["Au", "1f", "2/3", "1/3", 0.5], ["Bi", "1b", 0, 0, 0.5], ["Bi", "1e", "2/3", "1/3", 0]], "relaxed_in": "r²SCAN+rVV10", "starting_structure": "a calculated one from the Open Quantum Materials Database"}, "ground_state": {"method": "r²SCAN+rVV10", "program": "dft", "energy_above_hull_meV_per_atom": 3, "band_gap_eV": 0.0, "band_gap_with_spin_orbit_eV": 0.06, "magnetic_order": "none"}, "notes_on_the_results": {"notes": ["The valence and conduction bands overlap, by at least 0.31 eV."]}, "run_times": {"this_property": ["HSE06 single point with band energies (6 atoms, 108 k-points, bands at 3 k-points): 45 s on 16 vCPUs (Intel Xeon).", "HSE06+SOC single point with band energies, 4 runs (6 atoms, 108 k-points): from 3.7 min (bands at 1 k-point) to 12 min (bands at 6 k-points) on 16 vCPUs (Intel Xeon), summing to 31 min.", "Together these used 8.5 vCPU-hours."]}}